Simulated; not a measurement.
{"formula": "CaAlC", "space_group": "R-3m", "property": "plasma frequency and Fermi velocity", "method": {"name": "r²SCAN+rVV10", "program": "The DFT code and BoltzTraP2 26.3.1", "known_error": "In our tests on 28 metals, its plasma frequencies missed the measured ones by 13% in the median and were mostly too high, most of all in the magnets Fe and FeSn, at 1.7 and 2.6 times the measured."}, "notes": ["BoltzTraP2 interpolated the bands from 1740 irreducible k-points. The sums over the Fermi surface are at 300 K, without spin–orbit coupling. The plasma frequency is Drude's, unscreened. All electrons are taken to have one mean free path λ, which isn't calculated. Correlations that make electrons heavier are left out."], "structure": {"cell": {"a": 3.503, "c": 28.339}, "sites": [["Ca", "6c", 0, 0, 0.1088], ["Al", "6c", 0, 0, 0.3628], ["C", "6c", 0, 0, 0.2873]], "relaxed_in": "r²SCAN+rVV10", "starting_structure": "a calculated one from the Alexandria database"}, "values": {"plasma_frequency_eV": 2.31, "rms_fermi_velocity_1e5_m_per_s": 3.7, "resistivity_times_mean_free_path_1e-16_ohm_m2": 35.4, "lowest_plasma_frequency_eV": 1.02, "highest_plasma_frequency_eV": 2.74, "resistivity_times_mean_free_path_along_best_axis_1e-16_ohm_m2": 25.5, "resistivity_times_mean_free_path_along_worst_axis_1e-16_ohm_m2": 158}, "ground_state": {"method": "r²SCAN+rVV10", "program": "dft", "energy_above_hull_meV_per_atom": 94, "magnetic_order": "none"}, "notes_on_the_results": {"notes": ["The plasma frequency is 2.74 eV in the ab plane and 1.02 along c, with a root mean square of 2.31. On their own k-mesh, these sums have 0.25 states per eV and atom at the Fermi level.", "The resistivity times λ is 25.5 × 10⁻¹⁶ Ω m² in the ab plane and 158 along c, with a harmonic mean of 35.4."]}, "run_times": {"this_property": ["r²SCAN+rVV10 single point with band energies (6 atoms, 578 k-points, bands at 88 k-points): 16 s on 4 vCPUs (Intel Xeon).", "r²SCAN+rVV10 single point with band energies, 6 runs (6 atoms, 578 k-points): from 4 s (bands at 595 k-points) to 7 s (bands at 1,740 k-points) on 16 vCPUs, summing to 30 s.", "BoltzTraP2, band interpolation and Boltzmann transport, 4 runs (6 atoms, 3 bands): from 4 s (88 irreducible k-points) to 18 s (1,740 irreducible k-points) on 4 vCPUs (AMD EPYC), summing to 31 s.", "Together these used 11 vCPU-minutes."]}}